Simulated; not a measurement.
{"series": "About 7.5 foreign atoms per nm² between two crystals of NiSi(010)", "what_changes": "their element", "about": "These values are gathered from the members' own records, and the series may have further members that aren't given here. A pair of members is compared in the methods that have both. The methods disagree on it if two put it in opposite orders, each by more than any stated margin, and it's otherwise too close to tell if one is within that margin. Signs are counted likewise. A percentage is null where the mean size is within the margin. Agreement between methods doesn't show that they're right.", "quantities": [{"quantity": "the specific resistance at 300 K, in fΩ m²", "methods_and_checks": ["Landauer transmission at zero bias between perfect leads, by plane-wave DFT, with every method on one structure. The value is 1/G − (1/G₁ + 1/G₂)/2, where G₁ and G₂ are the ballistic conductances of the two leads alone. A join with foreign atoms is in the lowest form that was found with the conductors' faces free to rearrange, and not as a process would leave it. Leads of one conductor are aligned or twinned, so their clean join has no ordinary grain boundary and little or no resistance, whereas two conductors' has its own. Its values can differ twofold between nearly tied forms, or between repeats. This method missed its lab check. On sharp joins of 27 pairs of elemental metals, the main method differed from the resistances measured in cold, mostly sputtered multilayers by a factor of 1.8 on average, with 16 too high, and several off by over threefold. A magnet counted by a quarter of the sum of its two spins' resistances. Without the 4 pairs that mix most in those samples the mean factor was 1.6. Where two pairs' measurements differ by over 75%, it ordered them rightly 83% of the time. Through a layer of h-BN it was many orders of magnitude under the one measurement, whose transferred sheet may not have been in clean contact. We found no usable measurement for a conducting liner, a residue or a compound's join."], "members": [{"member": "B", "note": "It has 7.0 per nm². From the bottom up, the repeat's layers of atoms around the B are 4 Ni + 4 Si / 4 Ni + 4 Si / 4 B + 3 Ni + 3 Si / 4 Ni + 4 Si / 4 Ni + 4 Si, with 1.7, 1.7, 1.7 and 1.7 Å between their mean heights. Those foreign atoms have 5 bonds to each other. The plane there that the fewest bonds between the leads' atoms cross has 68% as many as in the lower crystal, counting a bond as fading from 2.33 to 2.6 Å. Other forms, in r²SCAN: 1.62 (0.00 J/m² higher) and 0.852 (0.13 J/m² higher).", "r²SCAN": 1.61, "PBEsol": 1.59, "LAK": 1.62}, {"member": "C", "note": "It has 7.0 per nm². From the bottom up, the repeat's layers of atoms around the C are 4 Ni + 4 Si / 4 Ni + 4 Si / 4 C + 4 Si / 4 Ni / 4 Ni + 4 Si / 4 Ni + 4 Si, with 1.6, 1.7, 0.6, 1.5 and 1.7 Å between their mean heights. The plane there that the fewest bonds between the leads' atoms cross has 32% as many as in the lower crystal, counting a bond as fading from 2.33 to 2.6 Å. Other forms, in r²SCAN: 2.58 (0.06 J/m² higher) and 2.24 (0.11 J/m² higher).", "r²SCAN": 3.05, "PBEsol": 2.81, "LAK": 3.22}, {"member": "F", "note": "It has 7.0 per nm². From the bottom up, the repeat's layers of atoms around the F are 4 Ni + 4 Si / 4 Ni + 4 Si / 4 F + 4 Ni + 4 Si (over 2.3 Å) / 4 Ni + 4 Si / 4 Ni + 4 Si, with 1.6, 2.2, 2.1 and 1.6 Å between their mean heights. The plane there that the fewest bonds between the leads' atoms cross has 40% as many as in the lower crystal, counting a bond as fading from 2.33 to 2.6 Å. Other forms, in r²SCAN: 2.81 (0.03 J/m² higher) and 1.54 (0.08 J/m² higher).", "r²SCAN": 2.27, "PBEsol": 2.13, "LAK": 2.4}, {"member": "H", "note": "It has 7.0 per nm². From the bottom up, the repeat's layers of atoms around the H are 4 Ni + 4 Si / 4 Ni + 4 Si / 4 Si + 3 Ni + 1 H / 4 Ni + 3 H + 3 Si / 4 Ni + 4 Si / 4 Ni + 4 Si, with 1.7, 1.6, 1.7, 1.7 and 1.7 Å between their mean heights. The plane there that the fewest bonds between the leads' atoms cross has 80% as many as in the lower crystal, counting a bond as fading from 2.33 to 2.6 Å. Other forms, in r²SCAN: 0.594 (0.01 J/m² higher) and 0.415 (0.02 J/m² higher).", "r²SCAN": 0.408, "PBEsol": 0.383, "LAK": 0.429}, {"member": "N", "note": "It has 7.0 per nm². From the bottom up, the repeat's layers of atoms around the N are 4 Ni + 4 Si / 4 Ni + 4 Si / 4 N + 4 Ni + 4 Si (over 0.8 Å) / 4 Ni + 4 Si / 4 Ni + 4 Si, with 1.6, 2.1, 2.0 and 1.6 Å between their mean heights. The plane there that the fewest bonds between the leads' atoms cross has 9% as many as in the lower crystal, counting a bond as fading from 2.33 to 2.6 Å. Other forms, in r²SCAN: 2.35 (0.02 J/m² higher) and 2.35 (0.02 J/m² higher).", "r²SCAN": 2.37, "PBEsol": 2.24, "LAK": 2.46}, {"member": "O", "note": "It has 7.0 per nm². From the bottom up, the repeat's layers of atoms around the O are 4 Ni + 4 Si / 4 Ni + 4 Si / 4 O / 4 Ni + 4 Si / 4 Ni + 4 Si, with 1.6, 1.2, 1.2 and 1.6 Å between their mean heights. One plane there is crossed by no bond of under 2.6 Å between the leads' atoms. Other forms, in r²SCAN: 2.74 (0.05 J/m² higher) and 2.74 (0.05 J/m² higher).", "r²SCAN": 2.79, "PBEsol": 2.34, "LAK": 3.05}, {"member": "S", "note": "It has 7.0 per nm². From the bottom up, the repeat's layers of atoms around the S are 4 Ni + 4 Si / 4 Ni + 4 Si / 2 S / 2 S / 4 Ni + 4 Si / 4 Ni + 4 Si, with 1.6, 1.5, 0.9, 1.5 and 1.6 Å between their mean heights. One plane there is crossed by no bond of under 2.6 Å between the leads' atoms. Other forms, in r²SCAN: 3.38 (0.03 J/m² higher) and 1.81 (0.15 J/m² higher).", "r²SCAN": 2.8, "PBEsol": 2.37, "LAK": 3.17}], "agreement": {"margin": 0.02, "all methods": {"on_each_member's_sign": {"agree": 7, "disagree": 0}, "on_each_pair's_order": {"agree": 20, "disagree": 0, "too_close_to_tell": 1}}, "PBEsol against r²SCAN": {"on_each_member's_sign": {"agree": 7, "disagree": 0}, "on_each_pair's_order": {"agree": 20, "disagree": 0, "too_close_to_tell": 1}, "mean_difference": -0.205, "mean_absolute_difference_as_percent_of_the_mean_size": 9.4, "mean_absolute_difference_in_changes_between_members_as_percent_of_their_mean_size": 20.4}, "LAK against r²SCAN": {"on_each_member's_sign": {"agree": 7, "disagree": 0}, "on_each_pair's_order": {"agree": 20, "disagree": 0, "too_close_to_tell": 1}, "mean_difference": 0.15, "mean_absolute_difference_as_percent_of_the_mean_size": 6.9, "mean_absolute_difference_in_changes_between_members_as_percent_of_their_mean_size": 15.1}}}, {"quantity": "the least work of separation that was found, with the foreign atoms free to take either face, in J/m²", "methods_and_checks": ["Plane-wave DFT, at 0 K, with the other methods as single points. A join with foreign atoms is in the lowest form that was found with the conductors' faces free to rearrange, and not as a process would leave it. Leads of one conductor are aligned or twinned, so their clean join has no ordinary grain boundary and little or no resistance, whereas two conductors' has its own. Its values can differ twofold between nearly tied forms, or between repeats. The work of separation is the least that was found for a cut at the join, with the foreign atoms free to take any place on either face, so a fast crack may need more. The leads' atoms only relax after each such move, though that can rebuild a face. None comes from or goes to the bulk on parting, so the faces keep any vacancies of the join. Works of adhesion missed our lab check, on 12 similar pairs, nearly all with Cu. Clean cells at 0 K differed from the measurements, most of which were made hot, by 99% of their size on average (10 too high)."], "members": [{"member": "B", "note": "It has 7.0 per nm². From the bottom up, the repeat's layers of atoms around the B are 4 Ni + 4 Si / 4 Ni + 4 Si / 4 B + 3 Ni + 3 Si / 4 Ni + 4 Si / 4 Ni + 4 Si, with 1.7, 1.7, 1.7 and 1.7 Å between their mean heights. Those foreign atoms have 5 bonds to each other. The plane there that the fewest bonds between the leads' atoms cross has 68% as many as in the lower crystal, counting a bond as fading from 2.33 to 2.6 Å.", "r²SCAN": 3.43, "PBEsol": 3.77, "RPBE": 2.77}, {"member": "C", "note": "It has 7.0 per nm². From the bottom up, the repeat's layers of atoms around the C are 4 Ni + 4 Si / 4 Ni + 4 Si / 4 C + 4 Si / 4 Ni / 4 Ni + 4 Si / 4 Ni + 4 Si, with 1.6, 1.7, 0.6, 1.5 and 1.7 Å between their mean heights. The plane there that the fewest bonds between the leads' atoms cross has 32% as many as in the lower crystal, counting a bond as fading from 2.33 to 2.6 Å.", "r²SCAN": 2.44, "PBEsol": 2.68, "RPBE": 1.89}, {"member": "F", "note": "It has 7.0 per nm². From the bottom up, the repeat's layers of atoms around the F are 4 Ni + 4 Si / 4 Ni + 4 Si / 4 F + 4 Ni + 4 Si (over 2.3 Å) / 4 Ni + 4 Si / 4 Ni + 4 Si, with 1.6, 2.2, 2.1 and 1.6 Å between their mean heights. The plane there that the fewest bonds between the leads' atoms cross has 40% as many as in the lower crystal, counting a bond as fading from 2.33 to 2.6 Å.", "r²SCAN": 1.2, "PBEsol": 1.29, "RPBE": 0.54}, {"member": "H", "note": "It has 7.0 per nm². From the bottom up, the repeat's layers of atoms around the H are 4 Ni + 4 Si / 4 Ni + 4 Si / 4 Si + 3 Ni + 1 H / 4 Ni + 3 H + 3 Si / 4 Ni + 4 Si / 4 Ni + 4 Si, with 1.7, 1.6, 1.7, 1.7 and 1.7 Å between their mean heights. The plane there that the fewest bonds between the leads' atoms cross has 80% as many as in the lower crystal, counting a bond as fading from 2.33 to 2.6 Å. On parting, 1 Si of the leads moved by over 1 Å (up to 3.4), and the work includes whatever that rebuilding gains.", "r²SCAN": 2.75, "PBEsol": 3.21, "RPBE": 2.06}, {"member": "N", "note": "It has 7.0 per nm². From the bottom up, the repeat's layers of atoms around the N are 4 Ni + 4 Si / 4 Ni + 4 Si / 4 N + 4 Ni + 4 Si (over 0.8 Å) / 4 Ni + 4 Si / 4 Ni + 4 Si, with 1.6, 2.1, 2.0 and 1.6 Å between their mean heights. The plane there that the fewest bonds between the leads' atoms cross has 9% as many as in the lower crystal, counting a bond as fading from 2.33 to 2.6 Å.", "r²SCAN": 2.32, "PBEsol": 2.47, "RPBE": 1.73}, {"member": "O", "note": "It has 7.0 per nm². From the bottom up, the repeat's layers of atoms around the O are 4 Ni + 4 Si / 4 Ni + 4 Si / 4 O / 4 Ni + 4 Si / 4 Ni + 4 Si, with 1.6, 1.2, 1.2 and 1.6 Å between their mean heights. One plane there is crossed by no bond of under 2.6 Å between the leads' atoms.", "r²SCAN": 1.99, "PBEsol": 2.08, "RPBE": 1.32}, {"member": "S", "note": "It has 7.0 per nm². From the bottom up, the repeat's layers of atoms around the S are 4 Ni + 4 Si / 4 Ni + 4 Si / 2 S / 2 S / 4 Ni + 4 Si / 4 Ni + 4 Si, with 1.6, 1.5, 0.9, 1.5 and 1.6 Å between their mean heights. One plane there is crossed by no bond of under 2.6 Å between the leads' atoms.", "r²SCAN": 0.78, "PBEsol": 0.92, "RPBE": 0.32}], "agreement": {"margin": 0.05, "all methods": {"on_each_member's_sign": {"agree": 7, "disagree": 0}, "on_each_pair's_order": {"agree": 21, "disagree": 0}}, "PBEsol against r²SCAN": {"on_each_member's_sign": {"agree": 7, "disagree": 0}, "on_each_pair's_order": {"agree": 21, "disagree": 0}, "mean_difference": 0.216, "mean_absolute_difference_as_percent_of_the_mean_size": 10.1, "mean_absolute_difference_in_changes_between_members_as_percent_of_their_mean_size": 14.9}, "RPBE against r²SCAN": {"on_each_member's_sign": {"agree": 7, "disagree": 0}, "on_each_pair's_order": {"agree": 21, "disagree": 0}, "mean_difference": -0.611, "mean_absolute_difference_as_percent_of_the_mean_size": 28.7, "mean_absolute_difference_in_changes_between_members_as_percent_of_their_mean_size": 8.7}}}]}